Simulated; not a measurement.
{"formula": "Cs2HgSn3Se8", "space_group": "P2_12_12_1", "property": "orbital make-up of the electronic states", "method": {"name": "r²SCAN+rVV10, with Löwdin's projections of the states", "program": "our DFT code", "known_error": "In our tests on 61 crystals, our DFT code and VASP agreed within 0.05 eV on a centre and 1 point on a share nine times in ten, but another choice of orbitals often changes a share by 10 to 60% of itself, and typically moves a centre by 0.1 eV, or by 0.3 for an early metal's d and 0.7 for a metal's p."}, "notes": ["Our DFT code projects the states on free atoms' orbitals, made orthogonal by Löwdin's method, and our own script averages over energy, so counts and shares are approximate.", "A shell's centre is the mean energy of the middle 80% of its filled states, over all its element's atoms, and its marks are the means around their 10% and 90% points. Its count includes its share of the bonds, so a formally empty shell has one too.", "Energies are from the valence-band top, and states are counted down to −17 eV. A shell may have gaps between its marks, so its centre is a mean and needn't be a level. Weight in a distant band can pull a mark far out, and the centre too.", "The shares of the highest filled and the lowest empty state are means over any states that are degenerate with them. Those within 0.3 eV can differ, since a flatter band nearby can outweigh that state.", "The rest of the states lies in shells that aren't named, such as most elements' outer s, or in no orbital, as between the atoms. Most metals' empty p shells aren't projected on, so their neighbours' counts and shares take in part of that weight.", "The empty d shell of Cs isn't projected on, so the other atoms' shares take in part of that weight.", "These states are calculated without spin–orbit coupling, which would split Cs 5p, Hg 5d, Se 4p and Sn 5p.", "The remaining notes are on the crystal's structure and ground state.", "The gap in r²SCAN+rVV10 is typically 20 to 30% too narrow, by our tests."], "values": {"filled_shells": {"Cs 5p": {"electrons_per_atom": 6.0, "centre_eV": -7.85, "lower_mark_eV": -8.1, "upper_mark_eV": -7.7}, "Hg 5d": {"electrons_per_atom": 10.0, "centre_eV": -5.99, "lower_mark_eV": -6.5, "upper_mark_eV": -5.0}, "Sn 5s": {"electrons_per_atom": 1.3, "centre_eV": -7.71, "lower_mark_eV": -13.3, "upper_mark_eV": -5.3}, "Sn 5p": {"electrons_per_atom": 2.1, "centre_eV": null, "lower_mark_eV": null, "upper_mark_eV": -1.7}, "Se 4p": {"electrons_per_atom": 4.6, "centre_eV": -1.78, "lower_mark_eV": -4.9, "upper_mark_eV": -0.4}}, "shares_within_0.3_eV_of_the_valence_band_top_percent": {"Se 4p": 92, "Hg 5d": 3, "Sn 5p": 2, "the rest": 3}, "shares_within_0.3_eV_of_the_conduction_band_bottom_percent": {"Se 4p": 49, "Sn 5s": 27, "Sn 5p": 4, "the rest": 19}, "shares_of_the_highest_filled_state_percent": {"Se 4p": 93, "Hg 5d": 3, "Sn 5p": 1, "the rest": 3}, "shares_of_the_lowest_empty_state_percent": {"Se 4p": 46, "Sn 5s": 26, "Sn 5p": 3, "the rest": 25}}, "structure": {"cell": {"a": 7.962, "b": 12.639, "c": 18.569}, "sites": [["Cs", "4a", 0.2394, 0.1851, 0.1577], ["Cs", "4a", 0.2493, 0.119, 0.5487], ["Hg", "4a", 0.016, 0.9972, 0.3464], ["Sn", "4a", 0.0091, 0.4787, 0.6537], ["Sn", "4a", 0.2329, 0.4245, 0.9843], ["Sn", "4a", 0.2396, 0.4425, 0.3237], ["Se", "4a", 0.0068, 0.117, 0.9494], ["Se", "4a", 0.0144, 0.1077, 0.7379], ["Se", "4a", 0.0263, 0.8744, 0.2286], ["Se", "4a", 0.0357, 0.8666, 0.4594], ["Se", "4a", 0.2359, 0.6347, 0.1593], ["Se", "4a", 0.2347, 0.6236, 0.955], ["Se", "4a", 0.2393, 0.8584, 0.8509], ["Se", "4a", 0.2428, 0.6419, 0.354]], "relaxed_in": "r²SCAN+rVV10", "starting_structure": "a measured one from the Crystallography Open Database"}, "ground_state": {"method": "r²SCAN+rVV10", "program": "our DFT code", "energy_above_hull_meV_per_atom": 0, "magnetic_order": "none"}, "notes_on_the_results": {"notes": ["Part of Sn 5p lies far down, among the s bands, which pull its lower mark down to −12.4 eV, and can pull its centre too, which comes out at −4.86 eV, so neither is given as a value.", "The highest energy at which Cs 5p holds most of the states is −7.72 eV, and the next band begins 0.50 eV above that."]}, "run_times": {"this_property": ["Our DFT code, r²SCAN+rVV10 single point with density of states (56 atoms, 36 k-points, 105-point k-mesh for the density of states): 32 min on 16 vCPUs (Intel Xeon)."]}}